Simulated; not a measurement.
{"formula": "Cr2Se9", "space_group": "C2/c", "property": "refractive index and optical absorption", "method": {"name": "r²SCAN+rVV10 by independent particles, moved to HSE06's gap, without excitons, local fields, phonons or spin–orbit coupling", "program": "dft", "known_error": "We have no test on magnets, and in our tests on 54 other crystals with direct gaps over 1.2 eV, it missed the refractive index measured below the gap by 3% on average."}, "notes": ["In a magnet one shift for all transitions is crude, and those within an ion's own shell, which colour many such crystals, are missing. Local fields would lower the index and the absorption most for light polarised perpendicular to its chains.", "HSE06 can open a false gap in a magnetic chalcogenide, pnictide or intermetallic compound of V, Cr, Fe, Co or Ni that is really a metal, or make a real gap far too wide: in one of our tests three times the measured one.", "The onsets share the error of HSE06's gap. In our tests on 44 magnetic insulators of 3d metals, HSE06 missed the measured gap, mostly an edge of absorption, by 0.7 eV on average, and was usually too wide.", "The remaining notes are on the crystal's structure and ground state.", "Without a U, the gap in r²SCAN+rVV10 of a compound with moments on an open d shell can be several times too narrow.", "r²SCAN+rVV10 can choose the wrong magnetic order, or give one to a crystal that really has none."], "caution": "Some of these results are doubtful; see the notes after them.", "values": {"refractive_index_at_long_wavelengths": 3.19, "electronic_permittivity": 10.2, "refractive_index_at_589_nm": 3.94, "refractive_index_at_589_nm_by_polarisation": {"along b": 3.5, "nearly perpendicular to the bc plane": 4.14, "at 10° from c": 4.17}, "birefringence_at_long_wavelengths": 0.42, "birefringence_at_589_nm": 0.672, "abbe_number": null, "onset_of_direct_absorption_at_1_per_μm_eV": 1.23, "onset_above_band_gap_eV": 0.06, "onset_of_direct_absorption_at_10_per_μm_eV": 1.96, "direct_absorption_at_589_nm_per_μm": 15, "efficiency_of_an_ideal_solar_cell_0.5_μm_thick_by_direct_absorption_percent": 31.2}, "structure": {"cell": {"a": 10.744, "b": 12.004, "c": 8.559, "beta": 92.95}, "sites": [["Cr", "8f", 0.1198, 0.2328, 0.4399], ["Se", "4e", 0, 0.101, 0.25], ["Se", "8f", 0.0752, 0.1562, 0.9668], ["Se", "8f", 0.0854, 0.3373, 0.0573], ["Se", "8f", 0.189, 0.3434, 0.6776], ["Se", "8f", 0.2401, 0.4118, 0.4353]], "relaxed_in": "r²SCAN+rVV10", "starting_structure": "a guess, made by putting other elements into another crystal's structure, and relaxing or resizing it with learned potentials"}, "ground_state": {"method": "r²SCAN+rVV10", "program": "dft", "energy_above_hull_meV_per_atom": 158, "magnetic_order": "antiferromagnetic"}, "notes_on_the_results": {"notes": ["Every transition is moved up by 0.51 eV, which makes the least direct gap 1.17 eV, as in HSE06. That is also its band gap.", "The transition across r²SCAN+rVV10's least direct gap is forbidden or nearly so: its Kane energy 2|p|²/m is under 0.01 eV. The first transition at that point whose mean Kane energy is 1 eV or more lies 1.62 eV higher.", "Some polarisation reaches 1 per μm at 1.21 eV, and at 1.36 eV all of them do, a spread of 0.15 eV. The first polarisation lies at 20° from c and the last along b, 90° apart.", "Up to 8 eV, the mean ε₂, smoothed by 0.1 eV, has a peak of 11 at 3.1 eV.", "Light of 589 nm lies above the direct gap, so the index there is the real part of a complex one, which we haven't tested and which can change fast with the wavelength. The mean index rises by 0.0904 from 656 to 486 nm, for an Abbe number of 32.6, which doesn't count, since the crystal absorbs at or near those wavelengths.", "Sunlight (AM1.5G) offers 41.3 mA/cm² above the band gap of 1.17 eV, of which a film 500 nm thick on a mirror, with no reflection at its front, absorbs 38.5. With only the radiative loss of a perfect absorber with that gap, a film's efficiency would be 31.2%.", "The remaining notes are on the crystal's structure and ground state.", "The crystal's relaxation moved far from the starting structure.", "Started from a learned potential's guess instead, DFT relaxes the crystal into another form, with space group C2/c and 27.73 Å³ per atom, which is 7 meV per atom lower, and which the energy above the hull doesn't count."]}, "run_times": {"this_property": ["HSE06 single point with band energies (44 atoms, 4 k-points, bands at 3 k-points, spin-polarised): 2.5 min on 32 vCPUs (Intel Xeon).", "r²SCAN+rVV10 single point with independent-particle optics (44 atoms, 48 k-points, 583 bands, k·p interpolation between the k-points, spin-polarised): 10 min on 16 vCPUs (Intel Xeon).", "r²SCAN+rVV10 single point with independent-particle optics (44 atoms, 48 k-points, 1 k-point for the optics, 105 empty bands, spin-polarised): 3.8 min on 16 vCPUs (AMD EPYC).", "Together these used 5.1 vCPU-hours."]}}